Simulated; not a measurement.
{"formula": "CaZrO3", "space_group": "R-3c", "property": "band gap", "method": {"name": "HSE06, without phonons or spin–orbit coupling, but for the values that name the coupling", "program": "our DFT code"}, "structure": {"cell": {"a": 5.706, "c": 13.996}, "sites": [["Ca", "6a", 0, 0, 0.25], ["Zr", "6b", 0, 0, 0], ["O", "18e", 0.4031, 0, 0.25]], "relaxed_in": "r²SCAN", "starting_structure": "a calculated one from the Open Quantum Materials Database"}, "values": {"band_gap_eV": 5.51, "gap_type": "direct", "valence_top_at": "Γ", "conduction_bottom_at": "Γ", "least_direct_gap_eV": 5.51, "band_gap_with_spin_orbit_eV": 5.5}, "ground_state": {"method": "r²SCAN", "program": "our DFT code", "energy_above_hull_meV_per_atom": 35, "band_gap_eV": 4.47, "magnetic_order": "none"}, "repeats": [{"of": "relaxation and ground state", "report": ["VASP relaxed CaZrO₃ again in r²SCAN, from our DFT code's structure but with its own starting spins, with VASP's own PAW files and energies of the elements. Our DFT code's values are in brackets.", "It has space group R-3c, with a = 5.705 Å (5.706 Å), c = 13.995 Å (13.996 Å), and no atom shifted by more than 0.002 Å within the cell.", "Formation energy: −3.570 eV per atom (−3.559).", "Volume: 13.15 Å³ per atom (13.16).", "Gap in HSE06: 5.50 eV (5.51).", "Gap in r²SCAN: 4.46 eV (4.47).", "For the gap, VASP ran HSE06 on a coarse k-mesh. Its gap is corrected by the change in our DFT code's from that mesh to the ground state's, which is under 0.01 eV."], "run_times": {"this_calculation": ["The learned potential PET-OMat, finite-difference Hessian to precondition DFT's relaxation (10 atoms): 8 s on 4 vCPUs (AMD EPYC).", "Our DFT code, HSE06 single point with band energies (10 atoms, 3×3×3 k-mesh, bands at 1 k-point): 9 s on 16 vCPUs (AMD EPYC)."]}}, {"of": "a study of the band edges with spin–orbit coupling", "report": ["VASP calculated the crystal again in r²SCAN with spin–orbit coupling, self-consistently and with no atom moved. VASP's levels were taken at the k-points of our DFT code's edges. The bands without the coupling are our DFT code's.", "Band gap with the coupling: 4.45 eV, direct, at Γ.", "Without the coupling, the conduction edge at Γ has three levels within 169 meV. With it, the second pair of levels there lies 149 meV higher than the first, and the third 199 meV higher. The closest fit to one threefold level has a split-off energy of 66 meV, with the reverse of the coupling's sign in p orbitals. That doesn't count as a value, since unrelated levels can fit an energy so far under their spread by chance.", "Without the coupling, the valence edge isn't a threefold level that lies clear of the other bands, so it gets no split-off energy.", "The crystal has an inversion, which with time reversal keeps every level twofold, so no band's spins are split."]}], "notes_on_the_results": {"notes": ["The gap with spin–orbit coupling is HSE06's, less the 0.01 eV that the coupling takes from the gap in r²SCAN on this structure.", "The remaining notes are on the crystal's structure and ground state.", "The crystal lies 35 meV per atom above another structure of this formula, a measured one (COD 1532747) in space group Pnma."], "on_the_method": {"known_error": "In our tests on crystals other than halides to which it gave 4 to 6 eV, HSE06 missed 14 measured band gaps by 0.4 eV on average, nearly always too narrow, and 28 edges of absorption by as much, either way."}}, "run_times": {"this_property": ["Our DFT code, HSE06 single point with band energies (10 atoms, 50 k-points, bands at 3 k-points): 10 s on 16 vCPUs (AMD EPYC).", "Our DFT code, r²SCAN+SOC single point with band energies (10 atoms, 4×4×4 k-mesh, with a search for the band edges over many further k-points): 7 s on 16 vCPUs (AMD EPYC).", "Together these used 4.5 vCPU-minutes.", "Of these, the runs added for a study of the band edges with spin–orbit coupling (methods run: r²SCAN+SOC) used 1.9 vCPU-minutes.", "A calculation may also rest on runs that weren't added for it."]}}